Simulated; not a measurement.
{"formula": "MgAs2", "space_group": "P2_1/c", "property": "band gap", "method": {"name": "HSE06, without phonons or spin–orbit coupling, but for the values that name the coupling", "program": "dft", "known_error": "In our tests on 150 semiconductors to which it gave 1 to 4 eV, HSE06 missed the measured gap by 0.3 eV on average, and was up to about 1 eV too narrow in ionic ones."}, "notes": ["Coordinates of k are in the reciprocal axes of the conventional cell."], "structure": {"cell": {"a": 9.759, "b": 7.988, "c": 8.343, "beta": 102.45}, "sites": [["Mg", "4e", 0.0732, 0.2498, 0.3881], ["Mg", "4e", 0.3862, 0.608, 0.2235], ["As", "4e", 0.0848, 0.7321, 0.9016], ["As", "4e", 0.2332, 0.5202, 0.4403], ["As", "4e", 0.2507, 0.5032, 0.9267], ["As", "4e", 0.379, 0.5624, 0.713]], "relaxed_in": "r²SCAN+rVV10", "starting_structure": "a guess, made by putting other elements into another crystal's structure, and relaxing or resizing it with learned potentials"}, "values": {"band_gap_eV": 1.08, "gap_type": "direct", "valence_top_at": "Γ", "conduction_bottom_at": "Γ", "least_direct_gap_eV": 1.08, "band_gap_with_spin_orbit_eV": 1.08}, "ground_state": {"method": "r²SCAN+rVV10", "program": "dft", "energy_above_hull_meV_per_atom": 87, "band_gap_eV": 0.66, "magnetic_order": "none"}, "notes_on_the_results": {"notes": ["The valence bands are as high at a point near k = (0, 0.41, 0), to within 0.01 eV.", "Spin–orbit coupling doesn't change the gap in r²SCAN on this structure, and so is taken not to change HSE06's.", "The remaining notes are on the crystal's structure and ground state.", "Another structure of this formula, one from Alexandria in space group I4_122, lies 39 meV per atom below the crystal."]}, "run_times": {"this_property": ["HSE06 single point with band energies (24 atoms, 24 k-points, bands at 4 k-points): 40 s on 32 vCPUs (AMD EPYC).", "r²SCAN single point (24 atoms, 18 k-points): 23 s on 4 vCPUs (AMD EPYC).", "r²SCAN single point (24 atoms, 60 k-points): 14 s on 16 vCPUs (AMD EPYC).", "r²SCAN single point with band energies, 2 runs (24 atoms, 40 k-points): 37 s (bands at 97 k-points) and 67 s (bands at 24 k-points) on 16 vCPUs.", "r²SCAN+SOC single point with band energies (24 atoms, 24 k-points, with a search for the band edges over many further k-points): 46 s on 16 vCPUs (AMD EPYC).", "Together these used 67 vCPU-minutes.", "Of these, the runs added for a study of the band edges with spin–orbit coupling (methods run: r²SCAN, r²SCAN+SOC) used 45 vCPU-minutes.", "A calculation may also rest on runs that weren't added for it."]}}